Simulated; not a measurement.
{"formula": "Zr2Co", "space_group": "I4/mcm", "property": "a calculation that gave no result", "of": "the formation energy and the cohesive energy", "method": {"name": "the RPA on formation and cohesion, starting from the crystal as relaxed in r²SCAN", "program": "VASP 6.6.1", "in_general": "Exact exchange plus correlation in the random-phase approximation (RPA), on r²SCAN's orbitals, for the relaxed crystal, its elements and most free atoms, without vibrations. It takes metals and magnets. In our tests it missed 41 measured formation enthalpies by 0.05 eV per atom on average, and r²SCAN by 0.07. Twelve light insulators' cohesive energies were 0.1 to 0.4 eV per atom below the measurements in Goldzak et al. (2022). VASP gives the exchange and correlation energies. In a second check, our DFT code repeats them for the crystal and most elements, but no free atom. Our own scripts combine and extrapolate runs with several cutoffs, k-meshes, boxes and frozen cores."}, "notes": ["Its times may leave out other runs that it had begun."], "structure": {"cell": {"a": 6.317, "c": 5.598}, "sites": [["Zr", "8h", 0.1752, 0.6752, 0], ["Co", "4a", 0, 0, 0.25]], "relaxed_in": "r²SCAN", "starting_structure": "a measured one from the Crystallography Open Database"}, "notes_on_the_results": {"notes": ["Started afresh, as the RPA's runs are, r²SCAN didn't reach the state that it was relaxed in. It gave up to 0.0 μB on an atom."]}, "run_times": {"this_calculation": ["Choice of k-meshes: 1 s on 4 vCPUs (AMD EPYC).", "VASP, r²SCAN ground state, 2 runs (12 atoms, spin-polarised): 95 s (2×2×2 k-mesh) and 42 min (864 k-points) on 16 vCPUs (Intel Xeon).", "Together these used 12 vCPU-hours."]}}